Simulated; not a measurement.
{"formula": "La2Ti2O7", "space_group": "C2/m", "property": "lattice thermal conductivity", "of": {"temperature_K": 600}, "method": {"name": "the phonons' Boltzmann equation with three-phonon, four-phonon and isotope scattering, and wave-like tunnelling between branches, on forces from r²SCAN", "program": "The DFT code, phono3py 4.13 and FourPhonon 1.3, with our own scripts for the force constants", "known_error": "In our test of r²SCAN near 300 K on 7 crystals with such strongly damped phonons, it was typically a factor of 1.4 from the measured value, and mostly too low."}, "notes": ["The crystal is taken as perfectly ordered, and any mixing of its elements on one kind of site, as in a solid solution, would usually lower the conductivity, and greatly if their masses differ widely.", "The conductivity is a mean over directions, for the perfect lattice as it is at 0 K, whether or not that survives to this temperature.", "The force constants were fitted to the forces in 128 randomly displaced supercells, with Born charges found by perturbation theory with r²SCAN.", "The strongest bonds set the cubic forces' share, which says little of a loosely held atom.", "The carriers' medians are weighted by the heat that each mode carries, and that of the free path needn't be the product of the other two. These medians follow whichever modes still carry the heat, so more scattering can raise them.", "Branches are counted from the lowest at each wavevector.", "The phonons' mesh has 770 wavevectors, and a listed mode's share of the heat is that of all its equivalent wavevectors together. The modes nearest Γ also stand for the longer waves that the mesh misses, so their shares, and those of the lowest frequencies, depend on the mesh. The four-phonon rates are sampled at random, so the lifetime and share of a mode that is scattered mostly that way can be far off.", "Tunnelling between branches is in the conductivity, and is left out of the shares of the heat and of the medians.", "An element's sites are numbered in the order in which the structure lists them.", "Wavevectors q are in the reciprocal axes of the conventional cell. After ≡ comes the shortest equivalent one.", "The remaining notes are on the crystal's structure and ground state.", "In a wide-gap oxide of Ti, V, Nb, Ta, Mo or W, the gap in r²SCAN is typically 0 to 15% below the measured edge of absorption, by our tests."], "caution": "Some of these results are doubtful; see the notes after them.", "values": {"conductivity_W_per_m_K": 2.1, "conductivity_by_axis_W_per_m_K": {"a": 2.9, "b": 1.5, "c": 1.9}, "isotopically_pure_conductivity_W_per_m_K": 2.1, "conductivity_in_100_nm_grains_W_per_m_K": 1.9, "conductivity_by_axis_within_one_100_nm_grain_W_per_m_K": {"a": 2.7, "b": 1.4, "c": 1.6}, "frequency_below_which_heat_is_carried_in_100_nm_grains_cm-1": {"50%": 67, "90%": 363}, "percent_of_heat_by_the_lowest_three_branches_in_100_nm_grains": 60, "lattice_thermal_diffusivity_mm2_per_s": 0.89, "isochoric_heat_capacity_MJ_per_m3_K": 2.33, "heat_carriers": {"median_free_path_nm": 4.5, "median_speed_km_per_s": 2.8, "median_lifetime_ps": 1.8, "percent_of_heat_capacity_that_carries_half_the_heat": 2.1}, "frequency_below_which_heat_is_carried_cm-1": {"50%": 58, "90%": 329}, "percent_of_heat_by_frequency_cm-1": {"0 to 100": 70, "100 to 200": 13, "200 to 300": 6, "300 to 400": 3, "400 to 500": 2, "500 to 600": 0, "600 to 700": 1, "over 700": 5}, "percent_of_heat_by_branch": {"1": 22, "2": 29, "3": 14, "4": 4, "5": 2, "6": 3, "7 to 33": 26}, "modes_that_carry_the_most_heat": [{"branch": 2, "at": "q = (0, 1/5, 1/11)", "equivalent_wavevectors": 4, "frequency_cm-1": 24, "speed_km_per_s": 4.3, "lifetime_ps": 10, "percent_of_heat": 2.4}, {"branch": 2, "at": "q = (0, 0, 1/11)", "equivalent_wavevectors": 2, "frequency_cm-1": 19, "speed_km_per_s": 3.4, "lifetime_ps": 29, "percent_of_heat": 2.1}, {"branch": 2, "at": "q = (0, 1/5, 0)", "equivalent_wavevectors": 2, "frequency_cm-1": 25, "speed_km_per_s": 3.5, "lifetime_ps": 21, "percent_of_heat": 2.1}, {"branch": 3, "at": "q = (0, 0, 1/11)", "equivalent_wavevectors": 2, "frequency_cm-1": 32, "speed_km_per_s": 5.4, "lifetime_ps": 11, "percent_of_heat": 2.0}, {"branch": 1, "at": "q = (1/7, 0, 0)", "equivalent_wavevectors": 2, "frequency_cm-1": 19, "speed_km_per_s": 3.4, "lifetime_ps": 21, "percent_of_heat": 1.7}, {"branch": 1, "at": "q = (1/7, 1/5, 1/11)", "equivalent_wavevectors": 4, "frequency_cm-1": 24, "speed_km_per_s": 3.5, "lifetime_ps": 13, "percent_of_heat": 1.7}, {"branch": 2, "at": "q = (1/7, 1/5, −1/11)", "equivalent_wavevectors": 4, "frequency_cm-1": 31, "speed_km_per_s": 3.6, "lifetime_ps": 11, "percent_of_heat": 1.6}, {"branch": 2, "at": "q = (1/7, 0, 0)", "equivalent_wavevectors": 2, "frequency_cm-1": 21, "speed_km_per_s": 3.1, "lifetime_ps": 24, "percent_of_heat": 1.6}], "heat_capacity_weighted_anharmonic_linewidth_percent_of_frequency": 6.9, "cubic_forces_at_classical_thermal_displacements_percent_of_harmonic": 22, "four_phonon_percent_of_heat_carrying_phonons_scattering": 22, "tunnelling_percent_of_conductivity": 26}, "structure": {"cell": {"a": 7.484, "b": 9.592, "c": 5.157, "beta": 101.18}, "sites": [["La", "4g", 0, 0.3005, 0], ["Ti", "4i", 0.2292, 0, 0.418], ["O", "2c", 0, 0, 0.5], ["O", "4i", 0.3955, 0, 0.725], ["O", "8j", 0.2437, 0.1552, 0.2221]], "relaxed_in": "r²SCAN", "starting_structure": "a calculated one from the Alexandria database"}, "ground_state": {"method": "r²SCAN", "program": "dft", "energy_above_hull_meV_per_atom": 88, "magnetic_order": "none"}, "notes_on_the_results": {"notes": ["The conductivity would be 25% higher without four-phonon scattering, and 1% lower in the relaxation-time approximation.", "Our own correction for the longest sound waves, which phono3py's mesh samples poorly, gives 8% of the conductivity.", "The grains' walls are taken to scatter every phonon. The conductivity in grains includes 0.55 W/(m K) of tunnelling, which was calculated again with the walls' scattering added to the modes' widths. The values by axis within one grain include tunnelling.", "Tunnelling isn't calculated again for the mean values without four-phonon scattering and with one isotope of each element, but is held at 0.55 W/(m K).", "By the fitted force constants, the lowest optical mode at Γ is 77 cm⁻¹, moving the atoms mostly along c, with 93% of its kinetic energy on La; and the lowest mode of the waves that double the cell, at q = (1, 0, 1/2) ≡ (0, 1, 1/2), is 34 cm⁻¹, with 70% of its kinetic energy on La, 17% on O (11% on O3) and 13% on Ti. Under 40 cm⁻¹ the fit can be off by tens of cm⁻¹, and can hide a weak instability. A mode can be low because its atoms are heavy, so these shares needn't show which atom is held most loosely.", "At 600 K its phonons are strongly damped. Heat then also shifts their frequencies, which is left out, and can change the value by a third or more.", "A separate calculation of its harmonic spectrum, by frozen waves, found no imaginary mode at its own wavevectors.", "The remaining notes are on the crystal's structure and ground state.", "The crystal lies 88 meV per atom above another structure of this formula, a measured one (COD 1001022) in space group P2_1."]}, "run_times": {"this_property": ["Drawing of randomly displaced supercells: 1 s on 4 vCPUs (AMD EPYC).", "r²SCAN single point, 100 runs: from 10 s (33 atoms, 4 k-points) to 27 s (44 atoms, 2×2×2 k-mesh) on 4 vCPUs (AMD EPYC), summing to 31 min.", "r²SCAN single point, 32 runs (55 atoms): from 9 s (6 k-points) to 17 s (2×2×2 k-mesh) on 16 vCPUs (AMD EPYC), summing to 6.4 min.", "r²SCAN DFPT permittivity and Born charges with their ground state (11 atoms, 48 k-points, further k-points of its own for the field's response): 13 s on 16 vCPUs (AMD EPYC).", "phono3py and FourPhonon, phonon Boltzmann transport with three-phonon scattering and randomly sampled four-phonon processes, after a fit of force constants to given forces (11 atoms, 770 three-phonon q-points): 5.9 min on 16 vCPUs (Intel Xeon).", "Together these used 5.4 vCPU-hours."]}}